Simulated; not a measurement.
{"formula": "FeCl2", "space_group": "R-3m", "property": "relaxed structure and ground state", "method": {"name": "r²SCAN", "program": "dft", "in_general": "The crystal is relaxed with density functional theory in a plane-wave PAW code, using r²SCAN, a meta-GGA functional, with spin. DFT starts from a learned potential's guess (PET-MAD or PET-OMat) where that lies near the starting structure, and from the starting structure too where the guess goes far. A few collinear magnetic orders are tried wherever a moment survives, and the relaxation keeps the starting symmetry unless such an order lowers it. All this is at 0 K, for perfectly ordered crystals, without zero-point energy, spin–orbit coupling, a Hubbard U or long-range dispersion forces."}, "caution": "Some of these results are doubtful; see the notes after them.", "structure": {"cell": {"a": 3.571, "c": 18.243}, "sites": [["Fe", "3a", 0, 0, 0], ["Cl", "6c", 0, 0, 0.2582]], "relaxed_in": "r²SCAN", "starting_structure": "a calculated one from the Materials Project", "before_relaxation": {"space_group": "R-3m", "cell": {"a": 3.526, "c": 18.275}, "sites": [["Fe", "3a", 0, 0, 0], ["Cl", "6c", 0, 0, 0.2579]]}}, "values": {"volume_Å3_per_atom": 22.39, "density_g_per_cm3": 3.13, "formation_energy_eV_per_atom": -1.099, "cohesive_energy_eV_per_atom": 3.52, "band_gap_eV": 0.81, "least_direct_gap_eV": 0.81, "magnetic_order": "antiferromagnetic", "net_spin_moment_μB_per_formula_unit": 0.0, "largest_atomic_spin_moment_μB": 3.54}, "notes_on_the_results": {"notes": ["Relaxed FeCl₂: space group R-3m, 3 atoms in the primitive cell, 22.39 Å³ per atom, 3.13 g/cm³", "Neighbours: Fe has 6 Cl at 2.48 Å [FeCl₆ octahedron]. Cl has 3 Fe at 2.48 Å. The shortest Fe–Fe distance is 3.57 Å.", "The strongest bonds, judged by their lengths, form layers, and the shortest contact between those is Cl–Cl at 3.93 Å.", "Formation energy: −1.099 eV per atom, from ferromagnetic bcc Fe (space group Im-3m) and Cl₂ molecules.", "Cohesive energy: 3.52 eV per atom, from free atoms. The elements' own are Fe 4.67, Cl 1.30. The calculated values leave out spin–orbit coupling, which lowers the cohesive energy of this crystal by 0.05 eV per atom, to 3.47. That estimate has only the changes in the elements' own cohesive energies.", "Magnetism: undecided, since the states that were compared may fill their orbitals differently. The results here are for the one that ends lowest, which is antiferromagnetic, with no net moment. Spins are opposed in 2/3 of the Fe–Fe pairs at 3.57 Å. The spins form (110) layers 1.8 Å apart, two up and two down. The moments within atomic spheres, whose radii are about 0.4 of each atom's shortest bond and so grow with it, are Fe ±3.54, Cl ±0.04 μB.", "This is the lowest state found from 13 collinear starts. On the structure relaxed from parallel spins, rougher runs with fewer k-points give the states these energies in meV per Fe, by the share of Fe–Fe pairs that are opposed: this order (2/3 at 3.53 Å, 1/3 at 6.11 Å and 1/3 at 6.44 Å), −69; 2/3 at 3.53 Å, 1/3 at 6.11 Å and half at 6.44 Å, −69; 2/3 at 3.53 Å, 1/3 at 6.11 Å and 2/3 at 6.44 Å, −69; none at 3.53 Å, none at 6.11 Å and all at 6.44 Å, −0.8; parallel, 0. With each relaxed and with the full k-points, this state lies 85 meV per Fe below parallel spins. The list leaves out further states, from +30 up. In the list, the states at −0.8 and 0 are metals.", "The starting symmetry leaves electrons in a partly filled degenerate level, which this order's lower symmetry splits. Parallel spins weren't found with it split alike, so the difference between the two isn't a coupling of spins alone, and isn't counted as one.", "This order strains the crystal by up to 1.3% and shifts atoms by up to 0.01 Å, which is averaged out in the structure above. Before that averaging, Fe has 6 Cl (2 at 2.46, 2 at 2.47 and 2 at 2.50 Å).", "Band gap (r²SCAN): 0.81 eV, direct. That is in the zone of the magnetic cell, which is 4 times as large as the crystal's primitive cell and folds its bands."]}, "run_times": {"this_calculation": ["r²SCAN single point, 15 runs: from 1 s (3 atoms, 256 k-points, light settings) to 89 s (6 atoms, 128 k-points, spin-polarised, light settings) on 4 vCPUs, summing to 6.7 min.", "r²SCAN single point (12 atoms, 64 k-points, spin-polarised, light settings): 9 s on 16 vCPUs (Intel Xeon).", "r²SCAN relaxation, 2 runs (3 atoms, 578 k-points, spin-polarised): 44 s (2 steps) and 71 s (12 steps) on 4 vCPUs.", "r²SCAN relaxation, 4 runs (spin-polarised): from 19 s (3 atoms, 4,000 k-points, 3 steps) to 94 s (12 atoms, 72 k-points, 15 steps) on 16 vCPUs, summing to 3.2 min.", "r²SCAN single point with band energies, 2 runs (12 atoms, 144 k-points, spin-polarised): 14 s (bands at 5 k-points) and 22 s (bands at 154 k-points) on 16 vCPUs (AMD EPYC).", "Together these used 98 vCPU-minutes."]}}